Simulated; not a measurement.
{"formula": "BaRhAsF", "space_group": "P4/nmm", "property": "relaxed structure and formation energy", "method": {"name": "r²SCAN", "program": "dft", "known_error": "On compounds other than oxides and halides in our tests, it missed measured formation enthalpies by 0.06 eV per atom and volumes by 1.6% on average. Its competing phases and elements may have used one too. Put on one zero, their energies agreed within 0.13 meV per atom in nine of ten, but about one magnetic run in fifty ended in another state."}, "notes": ["A learned potential took the relaxation's first steps, and DFT finished it. No distortion of lower symmetry was looked for, except any that an order of spins or orbitals brings, so the crystal may be unstable against one.", "The hull is built from a list of measured and predicted phases of these elements, in the same method. Most of those were relaxed by a learned potential and then loosely by DFT, which in a few left the potential's cell as it was.", "In our tests the cohesive energies of 22 transition metals missed by 0.4 eV per atom on average, and a compound carries its elements' errors in proportion.", "The states at the Fermi level are averaged over about 0.1 eV.", "The formation energy is relative to bcc Ba, fcc Rh, black As (not its usual form) and F₂ molecules.", "Our list of phases has no other structure of this formula, so none was compared.", "The calculation leaves out spin–orbit coupling, which is strong on Rh, and can change or remove the moments, and with them the order and any gap."], "caution": "Some of these results are doubtful; see the notes after them.", "structure": {"origin_choice": 2, "cell": {"a": 4.215, "c": 9.304}, "sites": [["Ba", "2c", 0.25, 0.25, 0.3313], ["Rh", "2a", 0.75, 0.25, 0], ["As", "2c", 0.25, 0.25, 0.8644], ["F", "2b", 0.75, 0.25, 0.5]], "relaxed_in": "r²SCAN", "before_relaxation": {"source": "a calculated one from the Alexandria database", "space_group": "P4/nmm", "origin_choice": 2, "cell": {"a": 4.292, "c": 9.288}, "sites": [["Ba", "2c", 0.25, 0.25, 0.3299], ["Rh", "2a", 0.75, 0.25, 0], ["As", "2c", 0.25, 0.25, 0.8654], ["F", "2b", 0.75, 0.25, 0.5]]}}, "values": {"formation_energy_eV_per_atom": -2.163, "energy_above_hull_meV_per_atom": 0, "cohesive_energy_eV_per_atom": 4.97, "band_gap_eV": 0.0, "states_at_fermi_level_per_eV_per_atom": 0.32, "unenhanced_sommerfeld_coefficient_mJ_per_K2_per_mol_of_atoms": 0.75, "density_g_per_cm3": 6.71, "volume_Å3_per_atom": 20.66, "magnetic_order": "ferromagnetic", "kind_of_order_is_decided_in_this_method": false, "net_moment_μB_per_formula_unit": 0.39, "dimensions_of_bonding": 3, "is_polar": false, "nearest_neighbours_Å": {"Rh–As": 2.46, "Ba–F": 2.63}, "neighbours": {"Ba": "4 F at 2.63 Å and 4 As at 3.49 Å [BaF₄As₄ square antiprism]", "Rh": "4 As at 2.46 Å and 4 Rh at 2.98 Å [RhAs₄ tetrahedron, angles 105 to 118°]", "As": "4 Rh at 2.46 Å and 4 Ba at 3.49 Å", "F": "4 Ba at 2.63 Å"}, "shortest_distances_of_other_pairs_Å": {"Ba–Rh": 3.73}, "lowest_mixture_of_other_formulas": [{"formula": "BaRh2As2", "space_group": "I4/mmm", "share_of_atoms": 0.625, "formation_energy_eV_per_atom": -0.937, "structure_is_from": "the Materials Project"}, {"formula": "BaF2", "space_group": "Fm-3m", "share_of_atoms": 0.375, "formation_energy_eV_per_atom": -4.183, "structure_is_from": "the Materials Project"}], "energy_above_that_mixture_meV_per_atom": -9}, "notes_on_the_results": {"notes": ["Another state ties with parallel spins, which are shown by convention.", "Through its 4 As and 4 F, Ba shares faces with 4 Ba, edges with 4 Ba and 4 Rh, and corners with 4 Ba and 8 Rh. Through its 4 As, Rh shares edges with 4 Ba and 4 Rh, and corners with 8 Ba and 4 Rh (Rh–As–Rh 118°).", "The relaxed crystal is itself among the listed phases, one from our own calculations.", "The magnetic order is undecided, since the lowest states are too close to rank with confidence. DFT often gives a metal weak moments that the real one lacks, so this one's may not be real."]}, "run_times": {"relaxation_and_ground_state": ["The learned potential PET-MAD, first guess at the structure, which DFT may not use (8 atoms): 10 s on 4 vCPUs (AMD EPYC).", "r²SCAN single point, 7 runs (8 atoms): from 13 s (294 k-points, light settings) to 27 s (576 k-points, spin-polarised) on 4 vCPUs (AMD EPYC), summing to 2.4 min.", "r²SCAN single point, 8 runs (spin-polarised): from 11 s (16 atoms, 196 k-points, light settings) to 36 s (32 atoms, 96 k-points, light settings) on 16 vCPUs (AMD EPYC), summing to 2.3 min.", "r²SCAN relaxation, 2 runs (spin-polarised): 15 s (8 atoms, 256 k-points, 6 steps) and 34 s (16 atoms, 288 k-points, 5 steps) on 16 vCPUs (AMD EPYC).", "r²SCAN single point (8 atoms, 294 k-points, spin-polarised, light settings): 1.8 min on 4 vCPUs (AMD EPYC).", "r²SCAN single point with band energies (8 atoms, 576 k-points, bands at 144 k-points, spin-polarised): 36 s on 16 vCPUs (AMD EPYC).", "Together these used 77 vCPU-minutes."]}}